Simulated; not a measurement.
{"series": "CCHCHCCHC* → CCHCHC* + CHC*, on the clean faces of conductors", "what_changes": "the face", "about": "These values are gathered from the members' own records, and the series may have further members that aren't given here. A pair of members is compared in the methods that have both. The methods disagree on it if two put it in opposite orders, each by more than any stated margin, and it's otherwise too close to tell if one is within that margin. Signs are counted likewise. A percentage is null where the mean size is within the margin. Agreement between methods doesn't show that they're right.", "quantities": [{"quantity": "the reaction's energy, in eV", "methods_and_checks": ["Plane-wave PAW DFT. rev-vdW-DF2 made the structures and vibrations, from starts that learned potentials proposed, and r²SCAN+rVV10, optB88-vdW and RPBE are single points on those structures. optB88-vdW is close kin to rev-vdW-DF2, so their agreement shows little, and RPBE has no dispersion, so it binds large fragments too weakly. A star marks what is adsorbed. Each fragment is alone in its cell on a clean face, where a film that grows is crowded and rough. Energies are electronic, with no zero-point energy unless they say so. Against 9 binding energies of H, O and small molecules on Ru, Rh and Ir, derived from measurements, the mean absolute error was 0.33 eV (29% of the mean size) in rev-vdW-DF2, 0.49 (43%) in r²SCAN+rVV10, 0.33 (29%) in optB88-vdW and 0.29 (25%) in RPBE. In rev-vdW-DF2, all of them were too strong. RPBE's error is mostly that of NH₃ and two alkanes, which it binds too weakly or not at all. In rev-vdW-DF2, 7 differences between them of over 0.2 eV (0.61 on average) were 25% off, and 100% had the right sign. So rev-vdW-DF2 missed our pass mark (0.2 eV and 25%, with differences under 50% off and 85% right in sign). Trends between faces are barely tested. No measured case had a halogen, a precursor or a large ligand, or was on Mo or a compound."], "members": [{"member": "C49-TiSi₂(021)", "rev-vdW-DF2": 0.37, "r²SCAN+rVV10": 0.36, "optB88-vdW": 0.41, "RPBE": 0.43}, {"member": "C54-TiSi₂(111)", "note": "CCHCHCCHC* moves an atom of the slab by 0.77 Å, so it doesn't simply lie on the face as that was cut. CCHCHC* moves an atom of the slab by 0.94 Å, so it doesn't simply lie on the face as that was cut.", "rev-vdW-DF2": 0.71, "r²SCAN+rVV10": 0.81, "optB88-vdW": 0.68, "RPBE": 0.7}, {"member": "Co(0001)", "note": "CCHCHCCHC* changes the cell's moment by -5.5 μB in rev-vdW-DF2, but by -2.5 in r²SCAN+rVV10, so their magnetic states may differ. CCHCHC* changes the cell's moment by -4.0 μB in rev-vdW-DF2, but by -1.8 in r²SCAN+rVV10, so their magnetic states may differ.", "rev-vdW-DF2": 0.03, "r²SCAN+rVV10": -0.04, "optB88-vdW": 0.05, "RPBE": 0.03}, {"member": "Ni(111)", "rev-vdW-DF2": 0.17, "r²SCAN+rVV10": 0.06, "optB88-vdW": 0.3, "RPBE": 0.37}, {"member": "Rh(111)", "rev-vdW-DF2": 0.28, "r²SCAN+rVV10": 0.19, "optB88-vdW": 0.33, "RPBE": 0.28}, {"member": "Ru(0001)", "rev-vdW-DF2": -0.03, "r²SCAN+rVV10": -0.11, "optB88-vdW": 0.01, "RPBE": -0.05}, {"member": "RuAl(110)", "rev-vdW-DF2": -0.06, "r²SCAN+rVV10": -0.1, "optB88-vdW": -0.1, "RPBE": -0.12}], "agreement": {"margin": 0.05, "all methods but RPBE": {"on_each_member's_sign": {"agree": 5, "disagree": 0, "too_close_to_tell": 2}, "on_each_pair's_order": {"agree": 18, "disagree": 0, "too_close_to_tell": 3}}, "all methods": {"on_each_member's_sign": {"agree": 5, "disagree": 0, "too_close_to_tell": 2}, "on_each_pair's_order": {"agree": 18, "disagree": 1, "too_close_to_tell": 2}}, "r²SCAN+rVV10 against rev-vdW-DF2": {"on_each_member's_sign": {"agree": 5, "disagree": 0, "too_close_to_tell": 2}, "on_each_pair's_order": {"agree": 20, "disagree": 0, "too_close_to_tell": 1}, "mean_difference": -0.0429, "mean_absolute_difference_as_percent_of_the_mean_size": 30.3, "mean_absolute_difference_in_changes_between_members_as_percent_of_their_mean_size": 24.7}, "optB88-vdW against rev-vdW-DF2": {"on_each_member's_sign": {"agree": 5, "disagree": 0, "too_close_to_tell": 2}, "on_each_pair's_order": {"agree": 18, "disagree": 0, "too_close_to_tell": 3}, "mean_difference": 0.03, "mean_absolute_difference_as_percent_of_the_mean_size": 21.2, "mean_absolute_difference_in_changes_between_members_as_percent_of_their_mean_size": 20.5}, "RPBE against rev-vdW-DF2": {"on_each_member's_sign": {"agree": 5, "disagree": 0, "too_close_to_tell": 2}, "on_each_pair's_order": {"agree": 19, "disagree": 1, "too_close_to_tell": 1}, "mean_difference": 0.0243, "mean_absolute_difference_as_percent_of_the_mean_size": 21.2, "mean_absolute_difference_in_changes_between_members_as_percent_of_their_mean_size": 28.3}}}, {"quantity": "the barrier, as the rise from the reactants to the highest of them, the top and the products, in eV", "methods_and_checks": ["Plane-wave PAW DFT. rev-vdW-DF2 made the structures and vibrations, from starts that learned potentials proposed, and r²SCAN+rVV10, optB88-vdW and RPBE are single points on those structures. optB88-vdW is close kin to rev-vdW-DF2, so their agreement shows little, and RPBE has no dispersion, so it binds large fragments too weakly. A star marks what is adsorbed. Each fragment is alone in its cell on a clean face, where a film that grows is crowded and rough. Energies are electronic, with no zero-point energy unless they say so. Against 15 barriers of small molecules on Ru, Rh, Ir and NiAl, derived from measurements (three are those of functionals that match molecular beams, one of them RPBE), the mean absolute error was 0.41 eV (46% of the mean size) in rev-vdW-DF2, 0.50 (55%) in r²SCAN+rVV10, 0.35 (39%) in optB88-vdW and 0.16 (18%) in RPBE. On average rev-vdW-DF2 put the 7 from the gas 0.56 eV (77%) too low, the 5 splittings on the surface 0.29 eV (31%) too low and the 3 recombinations 0.28 eV (22%) too high. In rev-vdW-DF2, 29 differences between them of over 0.2 eV (0.87 on average) were 58% off, and 86% had the right sign. So rev-vdW-DF2 missed our pass mark (0.2 eV and 25%, with differences under 50% off and 85% right in sign). RPBE met it. Trends between faces are barely tested. No measured case had a halogen, a precursor or a large ligand, or was on Mo or a silicide."], "members": [{"member": "C49-TiSi₂(021)", "rev-vdW-DF2": 1.13, "r²SCAN+rVV10": 1.37, "optB88-vdW": 1.26, "RPBE": 1.43}, {"member": "C54-TiSi₂(111)", "note": "CCHCHCCHC* moves an atom of the slab by 0.77 Å, so it doesn't simply lie on the face as that was cut. CCHCHC* moves an atom of the slab by 0.94 Å, so it doesn't simply lie on the face as that was cut. The top moves an atom of the slab by 0.87 Å, so it doesn't simply lie on the face as that was cut.", "rev-vdW-DF2": 1.95, "r²SCAN+rVV10": 2.13, "optB88-vdW": 1.8, "RPBE": 1.89}, {"member": "Co(0001)", "note": "CCHCHCCHC* changes the cell's moment by -5.5 μB in rev-vdW-DF2, but by -2.5 in r²SCAN+rVV10, so their magnetic states may differ. CCHCHC* changes the cell's moment by -4.0 μB in rev-vdW-DF2, but by -1.8 in r²SCAN+rVV10, so their magnetic states may differ. On a rigid slab the saddle has no imaginary mode, so its lowest one is left out of the rates. The top changes the cell's moment by -5.5 μB in rev-vdW-DF2, but by -2.6 in r²SCAN+rVV10, so their magnetic states may differ. ", "rev-vdW-DF2": 0.97, "r²SCAN+rVV10": 0.97, "optB88-vdW": 1.01, "RPBE": 1.02}, {"member": "Ni(111)", "rev-vdW-DF2": 1.12, "r²SCAN+rVV10": 1.06, "optB88-vdW": 1.21, "RPBE": 1.22}, {"member": "Rh(111)", "rev-vdW-DF2": 1.46, "r²SCAN+rVV10": 1.47, "optB88-vdW": 1.51, "RPBE": 1.5}, {"member": "Ru(0001)", "rev-vdW-DF2": 1.11, "r²SCAN+rVV10": 1.12, "optB88-vdW": 1.16, "RPBE": 1.13}, {"member": "RuAl(110)", "rev-vdW-DF2": 1.15, "r²SCAN+rVV10": 1.24, "optB88-vdW": 1.12, "RPBE": 1.07}], "agreement": {"margin": 0.05, "all methods but RPBE": {"on_each_member's_sign": {"agree": 7, "disagree": 0}, "on_each_pair's_order": {"agree": 15, "disagree": 1, "too_close_to_tell": 5}}, "all methods": {"on_each_member's_sign": {"agree": 7, "disagree": 0}, "on_each_pair's_order": {"agree": 14, "disagree": 3, "too_close_to_tell": 4}}, "r²SCAN+rVV10 against rev-vdW-DF2": {"on_each_member's_sign": {"agree": 7, "disagree": 0}, "on_each_pair's_order": {"agree": 15, "disagree": 0, "too_close_to_tell": 6}, "mean_difference": 0.0671, "mean_absolute_difference_as_percent_of_the_mean_size": 6.6, "mean_absolute_difference_in_changes_between_members_as_percent_of_their_mean_size": 36.5}, "optB88-vdW against rev-vdW-DF2": {"on_each_member's_sign": {"agree": 7, "disagree": 0}, "on_each_pair's_order": {"agree": 15, "disagree": 0, "too_close_to_tell": 6}, "mean_difference": 0.0257, "mean_absolute_difference_as_percent_of_the_mean_size": 6.1, "mean_absolute_difference_in_changes_between_members_as_percent_of_their_mean_size": 29.7}, "RPBE against rev-vdW-DF2": {"on_each_member's_sign": {"agree": 7, "disagree": 0}, "on_each_pair's_order": {"agree": 14, "disagree": 0, "too_close_to_tell": 7}, "mean_difference": 0.0529, "mean_absolute_difference_as_percent_of_the_mean_size": 7.3, "mean_absolute_difference_in_changes_between_members_as_percent_of_their_mean_size": 40.6}}}]}